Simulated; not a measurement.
{"formula": "CaLaCuTe3", "space_group": "Cmcm", "property": "Bader charges", "method": {"name": "r²SCAN+rVV10, with Bader's analysis of the density", "program": "our DFT code", "known_error": "In our tests on over 100 crystals, our DFT code's and VASP's mean charges of an element differed by 0.01 e in the median, and by about 0.3 e at most, in perchlorates, where our DFT code's match a calculation with all the electrons."}, "notes": ["A Bader charge is not an oxidation state: in a salt it's usually smaller, and in an alloy it also counts how the atoms share the space.", "Our own script averages the atoms' charges, and gives any maximum of the density on a bond between two like atoms of a non-metal or metalloid to those atoms.", "The values leave out spin–orbit coupling.", "The remaining notes are on the crystal's structure and ground state.", "r²SCAN+rVV10 puts Cu's and Ag's filled d levels too high, so such a compound's gap is typically 0.6 to 1.1 eV too narrow, and can close.", "With spin–orbit coupling a gap in r²SCAN+rVV10 is usually too narrow, so it needn't be nearer the real one than the gap without."], "values": {"mean_charges_e": {"Ca": 1.5, "La": 1.7, "Cu": 0.12, "Te": -1.11}, "mean_basin_volumes_Å3": {"Ca": 15.6, "La": 22.7, "Cu": 16.7, "Te": 42.1}}, "structure": {"cell": {"a": 4.329, "b": 14.123, "c": 11.857}, "sites": [["Ca", "4c", 0, 0.243, 0.25], ["La", "4a", 0, 0, 0], ["Cu", "4c", 0, 0.5274, 0.25], ["Te", "4c", 0, 0.9144, 0.25], ["Te", "8f", 0, 0.3509, 0.5824]], "relaxed_in": "r²SCAN+rVV10", "starting_structure": "a calculated one from the Open Quantum Materials Database"}, "ground_state": {"method": "r²SCAN+rVV10", "program": "our DFT code", "energy_above_hull_meV_per_atom": 75, "magnetic_order": "none"}, "run_times": {"this_property": ["Our DFT code, r²SCAN+rVV10 single point with Bader charges (12 atoms, 108 k-points): 66 s on 4 vCPUs (Intel Xeon)."]}}